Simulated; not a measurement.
{"film": "amorphous In–Ga–Zn oxide (In:Ga:Zn = 1:2:1)", "defect": "two H in an oxygen vacancy", "method": "Plane-wave PAW DFT in VASP 6.6.1, with the potentials In_d, Ga_d_GW, Zn, O and H, at 450 eV, in a periodic amorphous cell of about 72 metal atoms, made self-consistent at the one k-point (¼, ¼, ¼). Each run begins with a rough one in PBEsol, which in a charged cell gives a BRMIX warning, as it starts from neutral atoms. Every run is a single point at a structure that r²SCAN relaxed in our DFT code, in a cell that a learned potential had quenched. A defect's structure is a minimum from a search about one site. It needn't be the lowest there, nor its charge the stable one. The cell has one defect for about 100 O, and a uniform background cancels any charge. Its O are matched to the perfect film's by the least movement, which also names any vacant site, and a distance from the defect is from the nearest of that site and its H. r²SCAN and LAK are meta-GGAs, and HSE06 is a screened hybrid. A shift is a core electron's binding energy, as XPS sees it, less its element's mean in the perfect cell. An initial-state shift has no hole, and is that of the depth of r²SCAN's 1s level, for the metals too. A shift with the hole comes from the cost in total energy of taking an electron from one atom's O 1s, In 3d, Ga 2p or Zn 2p shell and out of the cell, while the valence electrons relax, without spin, and the atoms and the other core electrons are held. That cost less the 1s level's depth is set against its mean over eight O, or two atoms of that metal, drawn at random from the perfect cell, and the difference is added to the initial-state shift. A defect's cell is aligned with the perfect one on the levels of the half of the atoms that lie furthest from the defect. The atoms described are any hydroxyl's O, the nearest metal to any H on metal and, where electrons are trapped, the nearby metal or pair of metals whose spheres gain most s electrons in r²SCAN. Beside an H, those must also match the metals that hold the electrons in our DFT code. If that leaves no O or no metal, the most changed one is added, which is that within 4 Å whose 1s level the defect moves most, up or down. In, Ga and Zn count as bonded to O within 2.65, 2.35 and 2.5 Å, and to H within 2.45, 2.2 and 2.25, and H to O within 1.3.", "film's_making": "The film is modelled by 8 cubic, periodic and stoichiometric cells of 171 atoms, with no surface and no hydrogen of their own. A learned potential cooled each from a melt, at 10 K/ps from 1,900 to 700 K, at no pressure. r²SCAN relaxed the cells to zero pressure, though a cube keeps a shear stress of about 1 GPa, and aged them: it put a vacancy (neutral, and +2) or a proton at each O, or a hydride beside each metal atom, relaxed, undid that and relaxed again, and kept any form that was over 0.04 eV lower with no O–O or metal–metal bond. A wider search can still find lower ones. A sputtered or ALD film isn't made so, and its structure may differ.", "known_errors": "An initial-state shift can have the wrong sign beside a defect: in our first 450 or so defects, r²SCAN's hole added 0.4 to 1.0 eV at a hydroxyl, and took 0.3 to 1.0 eV from a metal with trapped electrons, 0.2 ± 0.1 from a hydride's metal and 0.1 ± 0.2 from an O beside a vacancy. Beside a charged defect that was alone, with no free carriers, the shifts would be roughly 0.2 eV higher for each positive charge and lower for each negative one, which can be 100% of them, and that isn't added. The few drawn atoms leave the zero of the shifts with a hole unsure by about 0.04 eV, or 8% of a shift of 0.5 eV. In five defects' cells, a cutoff of 600 eV or four k-points moved r²SCAN's shifts by at most 0.01 eV, or 2% of their mean size. Between gases, such shifts were within about 5% of those of PySCF with all electrons, though each metal had only two or three gases. No larger cell was tried, and no second code has repeated a film.", "lab_check": "Against hydroxyls' measured O 1s shifts in eight crystalline hydroxides and oxyhydroxides, r²SCAN's were 14% (0.16 eV) off on average, mostly too small, which passes our bar of 25%. LAK's and HSE06's were 12% off. In amorphous InGaZnO₄, ZnGa₂O₄ and ZnAl₂O₄, seven separations of O 1s from a metal's line, less the same in that metal's own oxide, were 92% (0.23 eV) off in r²SCAN, which misses that bar, though the sources themselves scatter by 0.1 to 0.3 eV. The shifts of metal–metal bonds in GaSe and InSe had the right sign and were 33% too small, but are too few for a test. No shift at a vacancy or a hydride was checked.", "series": "XPS shifts: pairs of H in oxygen vacancies in amorphous In–Ga–Zn oxide (In:Ga:Zn = 1:2:1)", "cell": {"name": "cell 8, site 113", "atoms_with_no_defect": "In18 Ga36 Zn18 O99", "side_Å": 12.93, "film's_density_g/cm³": 5.66}, "charge": "0", "hydrogen_is": "two H on metals", "metals_about_the_vacant_site_in_the_perfect_film": "Ga2Zn", "atoms_within_4_Å_of_the_defect_or_described_below,_by_their_numbers_in_this_cell,_xyz_in_Å": "the vacant site: -0.11 0.73 -0.90; H 170: 0.00 0.00 0.00; H 171: -0.61 0.63 -2.05; Ga 30: -0.68 2.20 -2.31; Ga 44: 1.58 0.15 -0.28; Zn 57: -1.35 -0.48 -1.06; O 157: -1.15 1.36 1.69; O 134: 0.12 2.03 -3.96; O 108: 2.04 -0.08 -2.02; O 138: 2.10 -1.24 0.79; Ga 45: 0.65 1.58 1.96; O 143: 1.97 1.73 0.63; O 131: -2.41 2.70 -1.98; O 76: -2.81 -0.98 -2.75; Zn 66: 1.70 1.04 -3.62; O 147: 0.46 3.45 -1.58; O 122: -1.26 -2.43 -0.85; O 77: -2.99 0.10 -0.09; O 84: -2.05 -1.31 2.26; Zn 71: -2.37 -2.33 0.75; Ga 39: -2.83 0.41 1.90; O 101: 1.69 0.49 3.01; O 93: -0.01 -2.39 -3.82; O 136: -1.64 0.21 -5.63; O 82: 1.60 -3.10 -1.44; In 2: -3.80 2.09 -0.58; In 0: -1.94 -2.89 -3.05; Ga 43: 2.77 -1.22 2.51; Zn 68: -0.62 -2.01 3.35; Ga 38: 2.70 -2.91 0.12; In 3: -0.95 2.22 -5.68", "atoms": [{"line": "O 1s of atom 138", "is": "the most changed O within 4 Å", "neighbours_(and_how_many_O_each_metal_has)": "Ga at 1.83 Å (3 O), Ga at 1.85 Å (5 O), Ga at 1.89 Å (5 O)", "from_the_defect_Å": 2.56, "in_the_perfect_film": "Ga at 1.86 Å (4 O), Ga at 1.90 Å (5 O), Ga at 1.92 Å (5 O)", "moved_from_there_Å": 0.24, "initial-state_shift_in_r²SCAN_eV": -0.04, "of_which_the_change_from_the_perfect_film_eV": -0.28, "shift_with_the_hole_eV": {"r²SCAN": 0.27, "LAK": 0.27, "HSE06": 0.29}}, {"line": "Ga 2p of atom 44", "is": "the nearest metal to an H on metal", "neighbours": "O at 1.81, 1.83 and 1.86 Å; H at 1.61 Å; nearest metal Ga at 2.82 Å", "from_the_defect_Å": 1.61, "in_the_perfect_film": "O at 1.80, 1.85, 1.86 and 1.88 Å; nearest metal Ga at 2.87 Å", "moved_from_there_Å": 0.24, "initial-state_shift_in_r²SCAN_eV": 0.06, "of_which_the_change_from_the_perfect_film_eV": 0.06, "shift_with_the_hole_eV": {"r²SCAN": -0.1, "LAK": -0.15, "HSE06": -0.08}}, {"line": "Ga 2p of atom 30", "is": "the nearest metal to an H on metal", "neighbours": "O at 1.83, 1.84 and 1.84 Å; H at 1.60 Å; nearest metal Zn at 2.93 Å", "from_the_defect_Å": 1.6, "in_the_perfect_film": "O at 1.83, 1.84, 1.84 and 1.84 Å; nearest metal Zn at 3.01 Å", "moved_from_there_Å": 0.38, "initial-state_shift_in_r²SCAN_eV": 0.43, "of_which_the_change_from_the_perfect_film_eV": 0.53, "shift_with_the_hole_eV": {"r²SCAN": 0.25, "LAK": 0.22, "HSE06": 0.28}}], "other_atoms_within_4_Å": {"columns": "the atom (and its neighbours), its distance from the defect in Å, its initial-state shift in r²SCAN, and the change in that from the perfect film, in eV", "rows": ["Zn 57 (3 O and 2 H, was 4 O) 1.66 0.81 0.68", "O 157 (Ga2Zn) 2.45 -0.69 0.04", "O 134 (InGaZn) 2.47 0.10 0.03", "O 108 (Ga2Zn) 2.55 0.15 0.27", "Ga 45 (4 O) 2.60 -0.24 -0.07", "O 143 (InGa2) 2.70 0.07 -0.09", "O 131 (InGaZn) 2.74 0.45 0.09", "O 76 (In3Zn) 2.81 0.08 -0.20", "Zn 66 (4 O) 2.82 -0.17 0.16", "O 147 (InGa2) 2.86 0.26 0.27", "O 122 (In2Zn2) 2.87 -0.18 0.02", "O 77 (In2GaZn) 2.99 0.12 0.18", "O 84 (GaZn2) 3.32 -0.29 0.13", "Zn 71 (3 O) 3.40 0.24 0.05", "Ga 39 (6 O) 3.44 -0.08 0.11", "O 101 (InGa2) 3.48 -0.15 -0.07", "O 93 (In2Ga) 3.55 -0.44 -0.06", "O 136 (In3Ga) 3.74 0.22 0.02", "O 82 (InGa2) 3.77 -0.51 -0.06", "In 2 (5 O) 3.80 0.15 0.08", "In 0 (6 O) 3.89 -0.16 -0.12", "Ga 43 (5 O) 3.93 0.23 -0.07", "Zn 68 (4 O) 3.96 0.00 0.07", "Ga 38 (5 O) 3.97 -0.04 -0.06", "In 3 (6 O, was 5 O) 3.97 0.23 -0.15"]}, "initial-state_shifts_in_r²SCAN_of_the_cell's_98_O": {"mean_change_from_the_perfect_film_of_the_15_within_4_Å_eV": 0.02, "greatest_eV": {"here": 0.84, "at_the_same_sites_in_the_perfect_film": 0.93}, "number_over_+0.8_eV": {"here": 2, "at_the_same_sites_in_the_perfect_film": 1}}, "mean_seconds_for_one_hole_on_16_vCPUs,_with_the_last_two_starting_from_r²SCAN's_orbitals": {"the start in PBEsol": 318, "r²SCAN": 499, "LAK": 516, "HSE06": 3088}, "run_times": ["r²SCAN ground state, with core levels and field gradients, in VASP, 2 runs (171 to 172 atoms): 703 to 720 s each on 16 vCPUs (AMD EPYC, Intel Xeon).", "single points with a core hole in r²SCAN, then LAK, then HSE06, in VASP, 3 runs (172 atoms): 3,898 to 5,349 s each on 16 vCPUs (AMD EPYC, Intel Xeon).", "LAK ground state, with core levels and field gradients, in VASP (172 atoms): 1,122 s on 16 vCPUs (AMD EPYC).", "HSE06 ground state, with core levels and field gradients, in VASP (172 atoms): 3,417 s on 16 vCPUs (AMD EPYC)."]}